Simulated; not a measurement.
{"formula": "AcPaPt2Ge2", "space_group": "P-3m1", "property": "optical response and colour of a metal", "method": {"name": "r²SCAN", "program": "dft", "known_error": "In our tests on 21 metals, its reflectance near 633 nm missed the measured one by 4 percentage points in the median, but by 19 to 28 in copper, TiN and AuAl₂, and in an earlier test by 38 in VN."}, "notes": ["The spectrum is that of independent particles, without local fields or spin–orbit coupling. The free electrons' damping isn't calculated, but taken as 0.1 eV. The transitions between bands are smeared by 0.1 eV, and their lifetimes, which would smooth peaks and dips, are left out.", "A reflectance is a flat surface's at normal incidence, and the colour is that of its mirror reflection in daylight. They and ε are means over polarisations. The film is free-standing and has that mean ε, and the sunlight is AM1.5G. The sphere is far smaller than the wavelength, and a value for a range is a mean over photon energy.", "Correlation, which makes the electrons of a narrow f band heavier, is left out, so the real plasma energies are probably lower. r²SCAN misplaces the f levels of Pa, so the transitions from or to them are unreliable.", "The remaining notes are on the crystal's structure and ground state.", "Few compounds of Pa have been made, so a missing competing phase is likelier than usual.", "DFT can miss strong correlation in the 5f bands of protactinium, so the real states at the Fermi level may be quite different."], "caution": "Some of these results are doubtful; see the notes after them.", "structure": {"cell": {"a": 4.393, "c": 7.983}, "sites": [["Ac", "1a", 0, 0, 0], ["Pa", "1b", 0, 0, 0.5], ["Pt", "2d", "1/3", "2/3", 0.2781], ["Ge", "2d", "1/3", "2/3", 0.7145]], "relaxed_in": "r²SCAN", "starting_structure": "a calculated one from the Alexandria database"}, "values": {"unscreened_plasma_energy_of_free_electrons_eV": null, "polarisation_of_plasmon_and_onset": "none, as they are those of the mean ε", "lowest_plasmon_eV": null, "interband_onset_eV": null, "reflectance_percent": {"450 nm": 41, "550 nm": 46, "633 nm": 53, "650 nm": 52}, "permittivity_at_633_nm": {"ε1": 4.4, "ε2": 21}, "interband_ε2": {"0.5 eV": 30, "0.75 eV": 40, "1 eV": 29, "1.25 eV": 25, "1.5 eV": 21, "2 eV": 21, "3 eV": 13, "5 eV": 10}, "colour_CIELAB": {"L*": 74, "a*": 4, "b*": 6, "C*": 7}, "sunlight_absorbed_by_an_opaque_piece_percent": 50, "daylight_through_a_10_nm_film_percent": 28, "width_of_hyperbolic_range_eV": 0.0, "absorption_of_a_small_sphere_in_water_um2_per_um3": {"400 to 700 nm": 14, "700 to 1350 nm": 4.6}, "mean_interband_ε2_from_800_to_2500_nm": 29}, "ground_state": {"method": "r²SCAN", "program": "dft", "energy_above_hull_meV_per_atom": 0, "magnetic_order": "none"}, "notes_on_the_results": {"notes": ["In this method it is a semimetal, whose few free carriers depend on how the Fermi level is smeared. Their plasma energy comes out about 0.8 eV (0.7 across c and 0.8 along c), which is too rough to count as a value, and the plasmon gets none either.", "Up to 8 eV, the mean ε₂ of the transitions between bands has a local peak of 40 at 0.8 eV. It is already over 1 at 0.3 eV, the lowest energy that is looked at, so no onset is given.", "At 633 nm, by axis, ε is 7.2 + 24i across c and −1.2 + 17i along c.", "The absorption of a small sphere of it in water has no strong, clear peak between 0.5 and 5 eV, but rises to 48 μm² per μm³ by 5 eV. The sphere's plasmon needs ε₁ near −3.5 and a small ε₂.", "From 5.08 eV to 6.10 eV, ε₁ is negative for one polarisation and positive for another, and that is the widest of several such stretches. But to count as hyperbolic it has to be larger in size than ε₂ in both, and no such range is 0.05 eV wide. Within that stretch it comes nearest at 5.92 eV, where ε is −1.7 + 7.9i across c and 2.0 + 7.9i along c.", "The remaining notes are on the crystal's structure and ground state.", "The ground state's bands, in r²SCAN, touch or overlap only slightly, and that functional can close a real gap.", "Spin–orbit coupling takes the ground state's density of states at the Fermi level from 0.13 to 0.19 per eV per atom."]}, "run_times": {"this_property": ["r²SCAN single point with independent-particle optics (6 atoms, 576 k-points, 73 empty bands, k·p interpolation between the k-points): 48 min on 4 vCPUs (Intel Xeon)."]}}